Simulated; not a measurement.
{"material": "amorphous Al₀.₆Zr₀.₄O₁.₇ on Si", "family": "amorphous insulators on silicon, germanium and other cubic channels", "design": {"channel": "Si", "host": "Al", "guest": "Zr", "share": 0.4, "nitrogen": 0}, "what": "one cell of amorphous Al₀.₆Zr₀.₄O₁.₇", "formula": "Al24Zr16O68", "method": "Quenched from the melt with the learned potential PET-MAD, which also gave the vibrations, and relaxed with its cell in r²SCAN (our DFT code). The gap with vibrations is from one snapshot, so its difference from the gap at rest is noisy. A gap is at Γ. It passes over one filled level for every 20 anions, and up to as many empty ones that are spread over fewer than ten atoms. The optical permittivity is from r²SCAN in VASP.", "check_against_measurements": {"summary": "This method failed its check, against internal photoemission from one group on 12 channels and photoemission from seven groups on silicon. Between channels, a change in the insulator's conduction edge over the channel's valence edge was 0.68 eV off (root mean square), where 0.5 was allowed and predicting no change gives 0.70. A change of insulator was 0.69 eV off for electrons, against 0.64, and 0.87 for holes, against 0.92. Without silica, both were about twice as far off as predicting no change. Against internal photoemission, the conduction edges of insulators other than silica lay 0.5 eV too low on silicon, on average, and 0.5 eV too high on germanium. Barriers for holes were 0.7 eV too high on average, and Al₂O₃'s and HfO₂'s on silicon 0.9 to 2.3 eV too high. Nine of the alloy channels weren't compared, SiGe among them. The channel's gap, which the barrier for electrons subtracts, is unchecked, as are the density, the permittivity and the bonds.", "properties": {}}, "caveats": ["By our own rule, a cell is partly crystallised if its cations' strongest Bragg peak is over half a perfect crystal's. Glassy ones have 0.15 to 0.4 of it, and some lie between.", "The hybrid's gaps of these glasses can miss those of real films by about 2 eV either way. Silica's is 9.9 eV against a measured 8.9 (Afanas'ev and Stesmans, 2000)."], "quench_ps": 14.4, "partly_crystallised": false, "density_g_cm3": 3.977, "optical_permittivity_zz": 3.393, "gap_ev": {"r2scan": 4.849, "hse06": 5.981, "dielectric_dependent_pbe0": 7.194, "dielectric_dependent_pbe0_with_vibrations": 6.658}, "cations": {"Al": {"anions_around": 4.542, "median_bond_angstrom": 1.811}, "Zr": {"anions_around": 6.5, "median_bond_angstrom": 2.137}}, "largest_force_left_ev_angstrom": 0.053, "structure_from_learned_potential": {"lattice_angstrom": [[11.071, 0.0, 0.0], [0.0, 11.071, 0.0], [0.0, 0.0, 11.071]], "sites_fractional": [["Zr", 0.4476, 0.1339, 0.4274], ["O", 0.628, 0.9193, 0.9982], ["O", 0.0884, 0.5013, 0.5301], ["Zr", 0.2947, 0.8282, 0.3982], ["Al", 0.2495, 0.4532, 0.5466], ["Zr", 0.0494, 0.9818, 0.8228], ["O", 0.006, 0.3854, 0.748], ["Al", 0.378, 0.5405, 0.294], ["Al", 0.3067, 0.8845, 0.9767], ["O", 0.9763, 0.0543, 0.9895], ["Al", 0.6075, 0.5208, 0.7447], ["O", 0.6494, 0.6356, 0.1829], ["O", 0.5776, 0.8622, 0.2205], ["Al", 0.9321, 0.7607, 0.3697], ["Al", 0.2668, 0.1408, 0.9387], ["Al", 0.5599, 0.4348, 0.5055], ["Zr", 0.1054, 0.6817, 0.604], ["O", 0.4065, 0.121, 0.241], ["Al", 0.4836, 0.5379, 0.9951], ["O", 0.4978, 0.6398, 0.7221], ["O", 0.512, 0.4983, 0.3623], ["O", 0.3664, 0.8465, 0.829], ["O", 0.5431, 0.6956, 0.9664], ["Zr", 0.8179, 0.9521, 0.0121], ["O", 0.1814, 0.3143, 0.5998], ["O", 0.7669, 0.007, 0.1807], ["Al", 0.7626, 0.1894, 0.7738], ["O", 0.763, 0.2903, 0.2266], ["O", 0.2944, 0.3823, 0.7963], ["O", 0.102, 0.4798, 0.9454], ["O", 0.926, 0.653, 0.4852], ["O", 0.6132, 0.0889, 0.331], ["O", 0.4015, 0.9655, 0.4487], ["O", 0.6667, 0.5715, 0.5084], ["Zr", 0.5603, 0.0486, 0.8761], ["O", 0.8509, 0.4406, 0.5961], ["O", 0.4069, 0.432, 0.5859], ["O", 0.6047, 0.1753, 0.7491], ["O", 0.1279, 0.2173, 0.8913], ["Al", 0.6541, 0.87, 0.607], ["O", 0.3406, 0.5911, 0.9099], ["O", 0.951, 0.9288, 0.6634], ["O", 0.5821, 0.2844, 0.4427], ["Zr", 0.9081, 0.0487, 0.5331], ["Al", 0.699, 0.2234, 0.3581], ["O", 0.9556, 0.3022, 0.0866], ["O", 0.7248, 0.9959, 0.5346], ["Zr", 0.5505, 0.0387, 0.1524], ["O", 0.6082, 0.3901, 0.6556], ["Al", 0.8908, 0.7943, 0.7373], ["O", 0.7565, 0.5592, 0.7669], ["O", 0.6151, 0.167, 0.0317], ["Al", 0.9987, 0.4533, 0.0663], ["O", 0.2453, 0.5778, 0.6625], ["O", 0.3867, 0.1759, 0.6026], ["Zr", 0.0651, 0.5417, 0.3477], ["O", 0.8713, 0.1893, 0.6596], ["O", 0.0589, 0.1468, 0.5204], ["O", 0.2598, 0.8077, 0.5771], ["O", 0.4019, 0.6977, 0.3292], ["O", 0.264, 0.1768, 0.4153], ["O", 0.2375, 0.771, 0.0581], ["Al", 0.26, 0.8895, 0.7113], ["O", 0.8498, 0.5088, 0.0755], ["O", 0.4168, 0.9888, 0.0275], ["O", 0.7581, 0.0583, 0.8651], ["O", 0.9595, 0.6557, 0.7078], ["O", 0.2093, 0.9304, 0.2786], ["Al", 0.8138, 0.6444, 0.1596], ["Al", 0.3639, 0.5324, 0.7617], ["Al", 0.6261, 0.7723, 0.0871], ["Zr", 0.7268, 0.3362, 0.0487], ["O", 0.5946, 0.8209, 0.468], ["O", 0.2044, 0.9927, 0.9246], ["Al", 0.0541, 0.1786, 0.0542], ["Zr", 0.2148, 0.1031, 0.2583], ["O", 0.1286, 0.8204, 0.7697], ["Al", 0.9231, 0.2534, 0.2701], ["O", 0.2011, 0.0377, 0.6863], ["Al", 0.2173, 0.1589, 0.5744], ["O", 0.4038, 0.1625, 0.8625], ["O", 0.7902, 0.7745, 0.0695], ["O", 0.9844, 0.3743, 0.3604], ["Al", 0.5047, 0.7647, 0.8202], ["Zr", 0.5983, 0.6713, 0.3617], ["O", 0.5037, 0.4539, 0.8475], ["Al", 0.8109, 0.6047, 0.5937], ["O", 0.9128, 0.9186, 0.3937], ["O", 0.8459, 0.1823, 0.4037], ["O", 0.2173, 0.1749, 0.087], ["O", 0.2544, 0.4918, 0.3808], ["O", 0.7706, 0.7516, 0.3301], ["O", 0.112, 0.5063, 0.1693], ["O", 0.578, 0.893, 0.748], ["Zr", 0.2237, 0.5979, 0.0434], ["O", 0.1204, 0.724, 0.4096], ["O", 0.9158, 0.8589, 0.8786], ["O", 0.7633, 0.7627, 0.6477], ["Al", 0.8544, 0.4332, 0.7593], ["Zr", 0.7232, 0.9281, 0.3484], ["Al", 0.139, 0.3669, 0.8306], ["O", 0.3757, 0.5359, 0.1318], ["O", 0.7867, 0.3242, 0.862], ["O", 0.5945, 0.4379, 0.0559], ["Zr", 0.9936, 0.3288, 0.5601], ["O", 0.0365, 0.1484, 0.2248], ["O", 0.953, 0.6599, 0.2438], ["Zr", 0.455, 0.2909, 0.7256]]}, "structure_after_r2scan": {"lattice_angstrom": [[11.291, -0.323, 0.199], [-0.323, 10.932, -0.026], [0.199, -0.026, 10.821]], "sites_fractional": [["Zr", 0.4466, 0.1419, 0.4328], ["O", 0.6231, 0.9227, 0.0041], ["O", 0.0848, 0.4996, 0.527], ["Zr", 0.3016, 0.8292, 0.3907], ["Al", 0.244, 0.4528, 0.538], ["Zr", 0.0561, 0.9807, 0.8275], ["O", 0.9992, 0.3879, 0.7497], ["Al", 0.3726, 0.5313, 0.2885], ["Al", 0.2995, 0.8901, 0.9869], ["O", 0.9712, 0.0627, 0.9869], ["Al", 0.6084, 0.5244, 0.7677], ["O", 0.6315, 0.6254, 0.1604], ["O", 0.5774, 0.8561, 0.2273], ["Al", 0.9088, 0.7546, 0.3588], ["Al", 0.2621, 0.1517, 0.9395], ["Al", 0.5546, 0.4374, 0.5085], ["Zr", 0.1093, 0.6837, 0.6025], ["O", 0.411, 0.1338, 0.2454], ["Al", 0.5303, 0.5328, 0.0399], ["O", 0.5081, 0.632, 0.7145], ["O", 0.5007, 0.492, 0.3611], ["O", 0.3716, 0.8778, 0.8314], ["O", 0.5364, 0.695, 0.97], ["Zr", 0.8115, 0.959, 0.0034], ["O", 0.1753, 0.3207, 0.6259], ["O", 0.7678, 0.0098, 0.1812], ["Al", 0.7529, 0.1871, 0.7686], ["O", 0.7734, 0.2858, 0.2325], ["O", 0.305, 0.3958, 0.8093], ["O", 0.1105, 0.4798, 0.932], ["O", 0.9269, 0.6506, 0.4756], ["O", 0.6129, 0.0862, 0.34], ["O", 0.4093, 0.9682, 0.4528], ["O", 0.6691, 0.5654, 0.4941], ["Zr", 0.5487, 0.0309, 0.8717], ["O", 0.8453, 0.4364, 0.5967], ["O", 0.3999, 0.4394, 0.5862], ["O", 0.5971, 0.1695, 0.7488], ["O", 0.1307, 0.2164, 0.882], ["Al", 0.6548, 0.8551, 0.6131], ["O", 0.3374, 0.6402, 0.8629], ["O", 0.9649, 0.9227, 0.6581], ["O", 0.5885, 0.2871, 0.4493], ["Zr", 0.9089, 0.0416, 0.5342], ["Al", 0.7053, 0.2216, 0.3681], ["O", 0.9627, 0.3069, 0.0889], ["O", 0.7275, 0.9871, 0.5415], ["Zr", 0.5492, 0.0398, 0.1577], ["O", 0.5945, 0.3989, 0.6658], ["Al", 0.8905, 0.7893, 0.7338], ["O", 0.7579, 0.5621, 0.7698], ["O", 0.6216, 0.1603, 0.0328], ["Al", 0.0028, 0.463, 0.0572], ["O", 0.2429, 0.5797, 0.6482], ["O", 0.3801, 0.1869, 0.6114], ["Zr", 0.0644, 0.5473, 0.3396], ["O", 0.8654, 0.1871, 0.6541], ["O", 0.0591, 0.1505, 0.5236], ["O", 0.2615, 0.8154, 0.5766], ["O", 0.4001, 0.6907, 0.3262], ["O", 0.266, 0.1852, 0.4225], ["O", 0.2446, 0.7589, 0.0617], ["Al", 0.2644, 0.8988, 0.7128], ["O", 0.8533, 0.5106, 0.0635], ["O", 0.4173, 0.9828, 0.0429], ["O", 0.7488, 0.051, 0.854], ["O", 0.9618, 0.6545, 0.7078], ["O", 0.2212, 0.9401, 0.2781], ["Al", 0.8098, 0.6464, 0.1483], ["Al", 0.364, 0.5404, 0.7344], ["Al", 0.621, 0.7767, 0.0833], ["Zr", 0.7327, 0.323, 0.0537], ["O", 0.5943, 0.8095, 0.4713], ["O", 0.1989, 0.9978, 0.9474], ["Al", 0.0575, 0.1854, 0.0549], ["Zr", 0.2189, 0.1155, 0.2588], ["O", 0.1359, 0.8228, 0.7796], ["Al", 0.9268, 0.2496, 0.2673], ["O", 0.1998, 0.0426, 0.6926], ["Al", 0.2129, 0.1671, 0.5824], ["O", 0.4032, 0.1595, 0.8731], ["O", 0.7812, 0.7772, 0.0614], ["O", 0.9837, 0.3734, 0.3602], ["Al", 0.4739, 0.747, 0.8282], ["Zr", 0.5888, 0.6659, 0.3554], ["O", 0.5223, 0.4585, 0.8884], ["Al", 0.8057, 0.5974, 0.5841], ["O", 0.9031, 0.9117, 0.3885], ["O", 0.8465, 0.1718, 0.404], ["O", 0.2191, 0.1997, 0.0879], ["O", 0.2474, 0.4749, 0.3716], ["O", 0.7604, 0.7408, 0.309], ["O", 0.1161, 0.5184, 0.1586], ["O", 0.5753, 0.8745, 0.7543], ["Zr", 0.2471, 0.5881, 0.0179], ["O", 0.1429, 0.7129, 0.4073], ["O", 0.9125, 0.8611, 0.8757], ["O", 0.7692, 0.7569, 0.6392], ["Al", 0.8555, 0.4416, 0.7635], ["Zr", 0.7189, 0.9293, 0.3476], ["Al", 0.1428, 0.366, 0.8077], ["O", 0.3837, 0.527, 0.1225], ["O", 0.7814, 0.3232, 0.8589], ["O", 0.6024, 0.4072, 0.0984], ["Zr", 0.9864, 0.3288, 0.561], ["O", 0.0404, 0.1476, 0.2256], ["O", 0.949, 0.6605, 0.2332], ["Zr", 0.4539, 0.2933, 0.7426]]}, "run_times": ["r²SCAN and HSE06 on the channel's crystal in our DFT code (8 atoms): 26 s on 16 vCPUs (Intel Xeon).", "melt, quench and vibrations of the glass with PET-MAD, 6 runs (108 atoms): 985 to 3,198 s each on 4 vCPUs (AMD EPYC, Intel Xeon).", "r²SCAN relaxation of the glass in our DFT code, 6 runs (108 atoms): 69 to 282 s each on 16 vCPUs (AMD EPYC, Intel Xeon).", "levels of the glass in our DFT code, once with HSE06 and twice with dielectric-dependent PBE0, 6 runs (108 atoms): 236 to 320 s each on 16 vCPUs (AMD EPYC).", "melt and quench of the insulator on the channel with PET-MAD, 10 runs (231 atoms): 804 to 1,503 s each on 16 vCPUs (AMD EPYC, Intel Xeon).", "r²SCAN relaxation of the stack in our DFT code, 10 runs (231 atoms): 102 to 413 s each on 16 vCPUs (AMD EPYC, Intel Xeon)."]}